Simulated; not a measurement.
{"formula": "TaFe9Al2", "space_group": "P4/mmm", "property": "Bader charges", "method": {"name": "r²SCAN, with Bader's analysis of the density", "program": "our DFT code", "known_error": "In our tests on over 100 crystals, our DFT code's and VASP's mean charges of an element differed by 0.01 e in the median, and by about 0.3 e at most, in perchlorates, where our DFT code's match a calculation with all the electrons."}, "notes": ["Sites are numbered by element in the order of the structure's list, and are given only where an element's atoms differ by 0.05 e or more.", "A Bader charge is not an oxidation state: in a salt it's usually smaller, and in an alloy it also counts how the atoms share the space.", "Our own script averages the atoms' charges, and gives any maximum of the density on a bond between two like atoms of a non-metal or metalloid to those atoms.", "Electrons between the atoms, as in an electride, count as an atom's unless the density has a maximum there.", "The values leave out spin–orbit coupling.", "The remaining notes are on the crystal's structure and ground state.", "r²SCAN puts the magnetic metals Cr, Fe and Co too low in energy beside many of their compounds, so one that has been made can seem unstable, most of all where that element is among its competing phases.", "r²SCAN can give a metal moments that are too large, or that the real one lacks, and can choose the wrong order."], "values": {"mean_charges_e": {"Ta": 0.87, "Fe": -0.43, "Al": 1.49}, "charges_of_unlike_sites_e": {"Fe1": -0.4, "Fe2": -0.45, "Fe3": -0.59, "Fe4": -0.34}, "mean_basin_volumes_Å3": {"Ta": 14.2, "Fe": 13.3, "Al": 7.1}}, "structure": {"cell": {"a": 3.59, "c": 11.464}, "sites": [["Ta", "1a", 0, 0, 0], ["Fe", "1c", 0.5, 0.5, 0], ["Fe", "2e", 0, 0.5, 0.5], ["Fe", "2h", 0.5, 0.5, 0.3401], ["Fe", "4i", 0, 0.5, 0.1774], ["Al", "2g", 0, 0, 0.3384]], "relaxed_in": "r²SCAN", "starting_structure": "a guess, made by putting other elements into another crystal's structure, and relaxing or resizing it with learned potentials"}, "ground_state": {"method": "r²SCAN", "program": "our DFT code", "energy_above_hull_meV_per_atom": 88, "magnetic_order": "ferrimagnetic"}, "run_times": {"this_property": ["Our DFT code, r²SCAN single point with Bader charges (12 atoms, 588 k-points, spin-polarised): 30 s on 16 vCPUs (AMD EPYC)."]}}